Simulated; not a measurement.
{"formula": "As2Se3", "space_group": "P2_1/c", "property": "effective masses", "method": {"name": "r²SCAN+rVV10 without spin–orbit coupling or phonons, as the bare bands' conductivity masses, averaged over each edge's carriers at 300 K", "program": "The DFT code and BoltzTraP2 26.3.1", "known_error": "In our tests against HSE06 with spin–orbit coupling, r²SCAN's mean masses were 8% off for the electrons of 12 semiconductors and 13% off for the holes of nine, which were mostly too light."}, "notes": ["A carrier's mass is the harmonic mean over directions.", "The distance to the next band is the least at one k-point, among the states within 0.1 eV of the edge.", "Coordinates of k are in the reciprocal axes of the conventional cell.", "The remaining notes are on the crystal's structure and ground state.", "The gap in r²SCAN+rVV10 is typically 20 to 30% too narrow, by our tests."], "caution": "Some of these results are doubtful; see the notes after them.", "structure": {"cell": {"a": 4.327, "b": 10.003, "c": 12.799, "beta": 109.23}, "sites": [["As", "4e", 0.1073, 0.1756, 0.4892], ["As", "4e", 0.3739, 0.1972, 0.7646], ["Se", "4e", 0.1292, 0.6195, 0.5972], ["Se", "4e", 0.3163, 0.0914, 0.3468], ["Se", "4e", 0.441, 0.7022, 0.3782]], "relaxed_in": "r²SCAN+rVV10", "starting_structure": "a measured one from the Crystallography Open Database"}, "values": {"electron_mass_mₑ": 0.84, "electron_masses_by_direction_mₑ": {"along b": 0.54, "at 4° from the normal to the ab plane": 0.9, "at 4° from a": 1.7}, "electron_mass_within_layers_mₑ": 1.2, "electron_density_of_states_mass_mₑ": 2.8, "effective_density_of_conduction_states_at_300_K_per_cm3": 1.2e+20, "conduction_bottom_at": "near k = (0.12, 0.3, −0.37)", "distance_to_the_next_conduction_band_eV": 0.0, "hole_mass_mₑ": 0.79, "hole_masses_by_direction_mₑ": {"at 6° from c": 0.35, "along b": 1.3, "at 6° from the normal to the bc plane": 5.7}, "hole_mass_within_layers_mₑ": 0.66, "hole_density_of_states_mass_mₑ": 1.9, "effective_density_of_valence_states_at_300_K_per_cm3": 6.6e+19, "valence_top_at": "zone-boundary point k = (0.5, 0, 0)", "distance_to_the_next_valence_band_eV": 0.16}, "measured": ["Measured on As2Se3 (phase not stated): electron mass 0.36 m_e."], "ground_state": {"method": "r²SCAN+rVV10", "program": "dft", "energy_above_hull_meV_per_atom": 0, "magnetic_order": "none"}, "notes_on_the_results": {"notes": ["HSE06 puts the valence top near k = (0.4, 0, 0), so the holes' masses may differ from these."]}, "run_times": {"this_property": ["r²SCAN+rVV10 single point with band energies, 6 runs (20 atoms, 20 k-points): from 16 s (bands at 39 k-points) to 63 s (bands at 320 k-points) on 16 vCPUs (AMD EPYC), summing to 4.8 min.", "r²SCAN+rVV10 single point with band energies (20 atoms, 20 k-points, bands at 2 k-points): 20 s on 4 vCPUs (AMD EPYC).", "BoltzTraP2, band interpolation and Boltzmann transport (20 atoms, 7 bands, 755 irreducible k-points): 17 s on 4 vCPUs (AMD EPYC).", "Together these used 80 vCPU-minutes."]}}